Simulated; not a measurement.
{"formula": "Sc2GeO5", "space_group": "C2/c", "property": "infrared spectrum", "method": {"name": "r²SCAN, from the harmonic vibrations at Γ and the Born charges", "program": "dft", "known_error": "In our tests of r²SCAN on 200 measured infrared and Raman lines of 41 crystals, half of the frequencies were within 1.6% and nine in ten within 7%, soft ones worst, but no intensity was compared with a measurement."}, "notes": ["By symmetry, the optical modes are 24Ag + 24Bg, seen in Raman spectra alone; and 23Au + 22Bu, seen in infrared spectra alone.", "Only a few kinds of bond are examined in naming a mode's motion, so it may also stretch others.", "The lines are at their harmonic, transverse frequencies. Stability away from Γ wasn't calculated. Intensities are areas, averaged over directions and for a mole of the formula as it's written. A relative one has the largest as 100, and is null where symmetry forbids the line. Brackets give the direction of the field that is absorbed. Only the main shares of the kinetic energy are given.", "The remaining notes are on the crystal's structure and ground state.", "A crystal with this formula and space group has been made, but this one began from another, predicted structure, and needn't have the same arrangement of atoms.", "The gap in r²SCAN is typically 20 to 30% too narrow, by our tests."], "structure": {"cell": {"a": 13.959, "b": 6.533, "c": 10.139, "beta": 120.41}, "sites": [["Sc", "8f", 0.0476, 0.2521, -0.0041], ["Sc", "8f", 0.1384, 0.3808, 0.3477], ["Ge", "8f", 0.1824, 0.1022, 0.8117], ["O", "8f", 0.0108, 0.4025, 0.3894], ["O", "8f", 0.0748, 0.0344, 0.6302], ["O", "8f", 0.131, 0.3058, 0.8701], ["O", "8f", 0.1981, 0.3346, 0.1933], ["O", "8f", 0.2028, 0.0902, 0.4412]], "relaxed_in": "r²SCAN", "starting_structure": "a calculated one from the Alexandria database"}, "values": {"infrared_active_lines": 45, "strongest_line_cm-1": 597, "its_intensity_km_per_mol": 1262, "total_intensity_km_per_mol": 7288, "highest_polar_longitudinal_frequency_cm-1": 870, "lines": [{"frequency_cm-1": 67, "symmetry": "Bu (⊥ b)", "relative_intensity": 10, "raman_active": false, "kinetic_energy": "Sc 48%, O 48%"}, {"frequency_cm-1": 88, "symmetry": "Bg", "relative_intensity": null, "raman_active": true, "kinetic_energy": "Sc 49%, O 34%, Ge 17%"}, {"frequency_cm-1": 102, "symmetry": "Ag", "relative_intensity": null, "raman_active": true, "kinetic_energy": "Sc 52%, O 29%, Ge 19%"}, {"frequency_cm-1": 109, "symmetry": "Bu (⊥ b)", "relative_intensity": 0, "raman_active": false, "kinetic_energy": "Ge 36%, Sc 32%, O 32%"}, {"frequency_cm-1": 117, "symmetry": "Bg", "relative_intensity": null, "raman_active": true, "kinetic_energy": "O 62%, Ge 28%"}, {"frequency_cm-1": 121, "symmetry": "Bu (⊥ b)", "relative_intensity": 0, "raman_active": false, "kinetic_energy": "O 57%, Sc 42%"}, {"frequency_cm-1": 121, "symmetry": "Au (∥ b)", "relative_intensity": 6, "raman_active": false, "kinetic_energy": "Sc 60%, O 25%, Ge 15%"}, {"frequency_cm-1": 135, "symmetry": "Ag", "relative_intensity": null, "raman_active": true, "kinetic_energy": "O 47%, Ge 39%", "motion": "shifts GeO₄ groups"}, {"frequency_cm-1": 143, "symmetry": "Au (∥ b)", "relative_intensity": 4, "raman_active": false, "kinetic_energy": "Sc 66%, O 26%"}, {"frequency_cm-1": 151, "symmetry": "Bu (⊥ b)", "relative_intensity": 4, "raman_active": false, "kinetic_energy": "O 71%, Ge 15%", "motion": "turns GeO₄ groups"}, {"frequency_cm-1": 152, "symmetry": "Au (∥ b)", "relative_intensity": 0, "raman_active": false, "kinetic_energy": "Ge 44%, O 28%, Sc 28%", "motion": "shifts GeO₄ groups"}, {"frequency_cm-1": 153, "symmetry": "Bg", "relative_intensity": null, "raman_active": true, "kinetic_energy": "Sc 39%, Ge 35%, O 26%"}, {"frequency_cm-1": 156, "symmetry": "Ag", "relative_intensity": null, "raman_active": true, "kinetic_energy": "Sc 55%, O 36%"}, {"frequency_cm-1": 167, "symmetry": "Ag", "relative_intensity": null, "raman_active": true, "kinetic_energy": "O 44%, Sc 37%, Ge 19%"}, {"frequency_cm-1": 171, "symmetry": "Au (∥ b)", "relative_intensity": 0, "raman_active": false, "kinetic_energy": "O 60%, Sc 25%, Ge 15%"}, {"frequency_cm-1": 174, "symmetry": "Bg", "relative_intensity": null, "raman_active": true, "kinetic_energy": "O 57%, Sc 30%"}, {"frequency_cm-1": 179, "symmetry": "Bg", "relative_intensity": null, "raman_active": true, "kinetic_energy": "O 40%, Sc 39%, Ge 22%"}, {"frequency_cm-1": 184, "symmetry": "Ag", "relative_intensity": null, "raman_active": true, "kinetic_energy": "Ge 52%, O 30%, Sc 18%", "motion": "shifts GeO₄ groups"}, {"frequency_cm-1": 185, "symmetry": "Bu (⊥ b)", "relative_intensity": 1, "raman_active": false, "kinetic_energy": "O 46%, Sc 42%"}, {"frequency_cm-1": 196, "symmetry": "Au (∥ b)", "relative_intensity": 0, "raman_active": false, "kinetic_energy": "O 72%"}, {"frequency_cm-1": 208, "symmetry": "Bg", "relative_intensity": null, "raman_active": true, "kinetic_energy": "O 55%, Sc 31%"}, {"frequency_cm-1": 209, "symmetry": "Au (∥ b)", "relative_intensity": 9, "raman_active": false, "kinetic_energy": "O 66%, Sc 19%"}, {"frequency_cm-1": 213, "symmetry": "Bg", "relative_intensity": null, "raman_active": true, "kinetic_energy": "Sc 49%, O 46%"}, {"frequency_cm-1": 215, "symmetry": "Bu (⊥ b)", "relative_intensity": 22, "raman_active": false, "kinetic_energy": "O 55%, Sc 38%"}, {"frequency_cm-1": 218, "symmetry": "Ag", "relative_intensity": null, "raman_active": true, "kinetic_energy": "O 67%, Sc 30%"}, {"frequency_cm-1": 222, "symmetry": "Ag", "relative_intensity": null, "raman_active": true, "kinetic_energy": "O 48%, Ge 29%, Sc 23%"}, {"frequency_cm-1": 225, "symmetry": "Bg", "relative_intensity": null, "raman_active": true, "kinetic_energy": "Sc 52%, O 30%, Ge 18%"}, {"frequency_cm-1": 230, "symmetry": "Ag", "relative_intensity": null, "raman_active": true, "kinetic_energy": "Sc 52%, O 46%"}, {"frequency_cm-1": 235, "symmetry": "Au (∥ b)", "relative_intensity": 4, "raman_active": false, "kinetic_energy": "O 50%, Sc 37%"}, {"frequency_cm-1": 237, "symmetry": "Bu (⊥ b)", "relative_intensity": 2, "raman_active": false, "kinetic_energy": "O 63%, Sc 27%"}, {"frequency_cm-1": 250, "symmetry": "Au (∥ b)", "relative_intensity": 10, "raman_active": false, "kinetic_energy": "O 56%, Sc 31%"}, {"frequency_cm-1": 256, "symmetry": "Au (∥ b)", "relative_intensity": 1, "raman_active": false, "kinetic_energy": "O 53%, Sc 32%"}, {"frequency_cm-1": 259, "symmetry": "Bg", "relative_intensity": null, "raman_active": true, "kinetic_energy": "O 49%, Ge 32%, Sc 19%"}, {"frequency_cm-1": 270, "symmetry": "Ag", "relative_intensity": null, "raman_active": true, "kinetic_energy": "O 71%, Sc 28%"}, {"frequency_cm-1": 275, "symmetry": "Bu (⊥ b)", "relative_intensity": 19, "raman_active": false, "kinetic_energy": "O 56%, Sc 31%"}, {"frequency_cm-1": 278, "symmetry": "Bg", "relative_intensity": null, "raman_active": true, "kinetic_energy": "O 51%, Sc 43%"}, {"frequency_cm-1": 284, "symmetry": "Au (∥ b)", "relative_intensity": 6, "raman_active": false, "kinetic_energy": "O 56%, Ge 26%, Sc 18%"}, {"frequency_cm-1": 293, "symmetry": "Ag", "relative_intensity": null, "raman_active": true, "kinetic_energy": "O 58%, Sc 37%"}, {"frequency_cm-1": 295, "symmetry": "Bu (⊥ b)", "relative_intensity": 4, "raman_active": false, "kinetic_energy": "O 69%, Ge 19%", "motion": "bends GeO₄ groups"}, {"frequency_cm-1": 312, "symmetry": "Bg", "relative_intensity": null, "raman_active": true, "kinetic_energy": "O 50%, Sc 45%"}, {"frequency_cm-1": 318, "symmetry": "Au (∥ b)", "relative_intensity": 0, "raman_active": false, "kinetic_energy": "O 62%, Sc 32%"}, {"frequency_cm-1": 319, "symmetry": "Bu (⊥ b)", "relative_intensity": 14, "raman_active": false, "kinetic_energy": "O 45%, Sc 31%, Ge 24%"}, {"frequency_cm-1": 325, "symmetry": "Bg", "relative_intensity": null, "raman_active": true, "kinetic_energy": "O 79%", "motion": "stretches Sc–O"}, {"frequency_cm-1": 329, "symmetry": "Ag", "relative_intensity": null, "raman_active": true, "kinetic_energy": "O 46%, Sc 29%, Ge 24%"}, {"frequency_cm-1": 338, "symmetry": "Bg", "relative_intensity": null, "raman_active": true, "kinetic_energy": "O 73%, Sc 20%", "motion": "stretches Sc–O"}, {"frequency_cm-1": 343, "symmetry": "Au (∥ b)", "relative_intensity": 2, "raman_active": false, "kinetic_energy": "Sc 50%, O 43%"}, {"frequency_cm-1": 343, "symmetry": "Ag", "relative_intensity": null, "raman_active": true, "kinetic_energy": "O 49%, Sc 44%"}, {"frequency_cm-1": 344, "symmetry": "Bu (⊥ b)", "relative_intensity": 9, "raman_active": false, "kinetic_energy": "Sc 52%, O 35%"}, {"frequency_cm-1": 351, "symmetry": "Ag", "relative_intensity": null, "raman_active": true, "kinetic_energy": "Sc 47%, O 36%, Ge 16%"}, {"frequency_cm-1": 372, "symmetry": "Bg", "relative_intensity": null, "raman_active": true, "kinetic_energy": "Sc 52%, O 38%", "motion": "stretches Sc–O"}, {"frequency_cm-1": 374, "symmetry": "Bu (⊥ b)", "relative_intensity": 36, "raman_active": false, "kinetic_energy": "Sc 48%, O 47%", "motion": "stretches Sc–O"}, {"frequency_cm-1": 378, "symmetry": "Au (∥ b)", "relative_intensity": 42, "raman_active": false, "kinetic_energy": "O 51%, Sc 45%", "motion": "stretches Sc–O"}, {"frequency_cm-1": 385, "symmetry": "Ag", "relative_intensity": null, "raman_active": true, "kinetic_energy": "O 79%", "motion": "stretches Sc–O"}, {"frequency_cm-1": 393, "symmetry": "Bu (⊥ b)", "relative_intensity": 6, "raman_active": false, "kinetic_energy": "O 53%, Sc 46%", "motion": "stretches Sc–O"}, {"frequency_cm-1": 401, "symmetry": "Ag", "relative_intensity": null, "raman_active": true, "kinetic_energy": "O 53%, Sc 44%", "motion": "stretches Sc–O"}, {"frequency_cm-1": 411, "symmetry": "Au (∥ b)", "relative_intensity": 1, "raman_active": false, "kinetic_energy": "O 74%, Sc 25%", "motion": "stretches Sc–O"}, {"frequency_cm-1": 412, "symmetry": "Bg", "relative_intensity": null, "raman_active": true, "kinetic_energy": "O 51%, Sc 40%", "motion": "stretches Sc–O"}, {"frequency_cm-1": 413, "symmetry": "Bu (⊥ b)", "relative_intensity": 43, "raman_active": false, "kinetic_energy": "O 68%, Sc 18%", "motion": "stretches Sc–O"}, {"frequency_cm-1": 418, "symmetry": "Ag", "relative_intensity": null, "raman_active": true, "kinetic_energy": "O 84%, Sc 16%", "motion": "stretches Sc–O"}, {"frequency_cm-1": 425, "symmetry": "Bu (⊥ b)", "relative_intensity": 39, "raman_active": false, "kinetic_energy": "O 74%, Sc 18%", "motion": "bends GeO₄ groups"}, {"frequency_cm-1": 436, "symmetry": "Bg", "relative_intensity": null, "raman_active": true, "kinetic_energy": "O 84%", "motion": "bends GeO₄ groups"}, {"frequency_cm-1": 442, "symmetry": "Bg", "relative_intensity": null, "raman_active": true, "kinetic_energy": "O 72%, Sc 20%", "motion": "stretches Sc–O"}, {"frequency_cm-1": 447, "symmetry": "Au (∥ b)", "relative_intensity": 23, "raman_active": false, "kinetic_energy": "O 83%", "motion": "bends GeO₄ groups"}, {"frequency_cm-1": 456, "symmetry": "Au (∥ b)", "relative_intensity": 10, "raman_active": false, "kinetic_energy": "O 64%, Sc 20%, Ge 16%", "motion": "bends GeO₄ groups"}, {"frequency_cm-1": 464, "symmetry": "Ag", "relative_intensity": null, "raman_active": true, "kinetic_energy": "O 76%, Sc 17%", "motion": "bends GeO₄ groups"}, {"frequency_cm-1": 473, "symmetry": "Bg", "relative_intensity": null, "raman_active": true, "kinetic_energy": "O 71%, Sc 21%", "motion": "bends GeO₄ groups"}, {"frequency_cm-1": 473, "symmetry": "Ag", "relative_intensity": null, "raman_active": true, "kinetic_energy": "O 73%, Sc 17%", "motion": "bends GeO₄ groups"}, {"frequency_cm-1": 475, "symmetry": "Au (∥ b)", "relative_intensity": 1, "raman_active": false, "kinetic_energy": "O 75%, Sc 19%", "motion": "stretches Sc–O"}, {"frequency_cm-1": 484, "symmetry": "Bu (⊥ b)", "relative_intensity": 4, "raman_active": false, "kinetic_energy": "O 76%, Sc 16%", "motion": "bends GeO₄ groups"}, {"frequency_cm-1": 492, "symmetry": "Ag", "relative_intensity": null, "raman_active": true, "kinetic_energy": "O 73%, Sc 19%", "motion": "bends GeO₄ groups"}, {"frequency_cm-1": 525, "symmetry": "Bg", "relative_intensity": null, "raman_active": true, "kinetic_energy": "O 84%", "motion": "bends GeO₄ groups"}, {"frequency_cm-1": 531, "symmetry": "Bu (⊥ b)", "relative_intensity": 8, "raman_active": false, "kinetic_energy": "O 96%", "motion": "bends GeO₄ groups"}, {"frequency_cm-1": 556, "symmetry": "Au (∥ b)", "relative_intensity": 5, "raman_active": false, "kinetic_energy": "O 83%", "motion": "bends GeO₄ groups"}, {"frequency_cm-1": 597, "symmetry": "Bu (⊥ b)", "relative_intensity": 100, "raman_active": false, "kinetic_energy": "O 89%", "motion": "stretches Sc–O"}, {"frequency_cm-1": 615, "symmetry": "Bg", "relative_intensity": null, "raman_active": true, "kinetic_energy": "O 89%", "motion": "stretches Sc–O"}, {"frequency_cm-1": 652, "symmetry": "Ag", "relative_intensity": null, "raman_active": true, "kinetic_energy": "O 93%", "motion": "stretches Sc–O"}, {"frequency_cm-1": 655, "symmetry": "Au (∥ b)", "relative_intensity": 26, "raman_active": false, "kinetic_energy": "O 86%", "motion": "stretches Sc–O"}, {"frequency_cm-1": 729, "symmetry": "Bu (⊥ b)", "relative_intensity": 42, "raman_active": false, "kinetic_energy": "O 85%, Ge 15%", "motion": "stretches Ge–O antisymmetrically"}, {"frequency_cm-1": 738, "symmetry": "Au (∥ b)", "relative_intensity": 6, "raman_active": false, "kinetic_energy": "O 83%, Ge 17%", "motion": "stretches Ge–O antisymmetrically"}, {"frequency_cm-1": 744, "symmetry": "Bu (⊥ b)", "relative_intensity": 11, "raman_active": false, "kinetic_energy": "O 83%, Ge 17%", "motion": "stretches Ge–O antisymmetrically"}, {"frequency_cm-1": 767, "symmetry": "Au (∥ b)", "relative_intensity": 23, "raman_active": false, "kinetic_energy": "O 85%", "motion": "stretches Ge–O antisymmetrically"}, {"frequency_cm-1": 773, "symmetry": "Ag", "relative_intensity": null, "raman_active": true, "kinetic_energy": "O 88%", "motion": "stretches Ge–O antisymmetrically"}, {"frequency_cm-1": 775, "symmetry": "Bg", "relative_intensity": null, "raman_active": true, "kinetic_energy": "O 89%", "motion": "stretches Ge–O antisymmetrically"}, {"frequency_cm-1": 782, "symmetry": "Ag", "relative_intensity": null, "raman_active": true, "kinetic_energy": "O 88%", "motion": "stretches Ge–O antisymmetrically"}, {"frequency_cm-1": 786, "symmetry": "Au (∥ b)", "relative_intensity": 0, "raman_active": false, "kinetic_energy": "O 88%", "motion": "stretches Ge–O antisymmetrically"}, {"frequency_cm-1": 810, "symmetry": "Bu (⊥ b)", "relative_intensity": 17, "raman_active": false, "kinetic_energy": "O 91%", "motion": "stretches Ge–O antisymmetrically"}, {"frequency_cm-1": 819, "symmetry": "Bu (⊥ b)", "relative_intensity": 2, "raman_active": false, "kinetic_energy": "O 97%", "motion": "stretches Ge–O"}, {"frequency_cm-1": 822, "symmetry": "Bg", "relative_intensity": null, "raman_active": true, "kinetic_energy": "O 91%", "motion": "stretches Ge–O"}, {"frequency_cm-1": 830, "symmetry": "Au (∥ b)", "relative_intensity": 2, "raman_active": false, "kinetic_energy": "O 97%", "motion": "stretches Ge–O"}, {"frequency_cm-1": 832, "symmetry": "Ag", "relative_intensity": null, "raman_active": true, "kinetic_energy": "O 89%", "motion": "stretches Ge–O antisymmetrically"}, {"frequency_cm-1": 849, "symmetry": "Bg", "relative_intensity": null, "raman_active": true, "kinetic_energy": "O 86%", "motion": "stretches Ge–O antisymmetrically"}, {"frequency_cm-1": 853, "symmetry": "Ag", "relative_intensity": null, "raman_active": true, "kinetic_energy": "O 97%", "motion": "stretches Ge–O"}, {"frequency_cm-1": 855, "symmetry": "Bg", "relative_intensity": null, "raman_active": true, "kinetic_energy": "O 94%", "motion": "stretches Ge–O"}]}, "ground_state": {"method": "r²SCAN", "program": "dft", "energy_above_hull_meV_per_atom": 44, "magnetic_order": "none"}, "notes_on_the_results": {"notes": ["The Born charges, as means over directions and each element's atoms, are 3.77 for Sc, 3.53 for Ge and −2.21 for O. A line's dipole needn't follow from the mean Born charges, since their principal values run from −3.44 to −1.17 for O.", "The remaining notes are on the crystal's structure and ground state.", "The crystal lies 44 meV per atom above another structure of this formula, one from the Materials Project in space group C2/c too but with its atoms arranged differently."]}, "run_times": {"this_property": ["r²SCAN DFPT Γ-point phonons, permittivity and Born charges with their ground state (32 atoms, 30 k-points, further k-points of its own for the field's response): 70 s on 16 vCPUs (AMD EPYC)."]}}